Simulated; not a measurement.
{"formula": "NaBa4Sb3O12", "space_group": "Im-3m", "property": "relaxed structure and ground state", "method": {"name": "HSEsol", "program": "dft", "in_general": "The crystal is relaxed with density functional theory in a plane-wave PAW code, using HSEsol, a hybrid of PBEsol with a quarter of exact exchange at short range, with spin. DFT starts from a learned potential's guess (PET-MAD or PET-OMat) where that lies near the starting structure, and from the starting structure too where the guess goes far. A few collinear magnetic orders are tried wherever a moment survives, and the relaxation keeps the starting symmetry unless such an order lowers it. All this is at 0 K, for perfectly ordered crystals, without zero-point energy, spin–orbit coupling, a Hubbard U or long-range dispersion forces. Here r²SCAN relaxes each crystal first and searches its magnetic orders. HSEsol then relaxes it again on a coarser k-mesh, and its energy is corrected to the usual mesh by the change that r²SCAN shows between the two. In HSE06, where we tested it, that leaves an error of about 2 meV per atom in an insulator, and up to 20 in a metal. Where both functionals give a crystal no moments and a gap of over 0.15 eV, and r²SCAN shows that the coarser mesh displaces its structure, that is corrected in the same way.", "caveats": ["HSEsol keeps HSE06's screening length, which HSE06's authors chose partly by its agreement with 13 solids' measured band gaps, and this crystal may have been among them."]}, "structure": {"cell": {"a": 8.208}, "sites": [["Na", "2a", 0, 0, 0], ["Ba", "8c", 0.25, 0.25, 0.25], ["Sb", "6b", 0, 0.5, 0.5], ["O", "12d", 0.25, 0, 0.5], ["O", "12e", 0.2722, 0, 0]], "relaxed_in": "HSEsol", "starting_structure": "a measured one from the Crystallography Open Database", "before_relaxation": {"space_group": "Im-3m", "cell": {"a": 8.279}, "sites": [["Na", "2a", 0, 0, 0], ["Ba", "8c", 0.25, 0.25, 0.25], ["Sb", "6b", 0, 0.5, 0.5], ["O", "12d", 0.25, 0, 0.5], ["O", "12e", 0.2714, 0, 0]]}}, "values": {"volume_Å3_per_atom": 13.83, "density_g_per_cm3": 6.78, "formation_energy_eV_per_atom": -2.277, "band_gap_eV": 3.85, "magnetic_order": "none"}, "measured": ["Measured at 298 K: a = 8.279 Å (Reis and Jacobson, Acta Crystallographica C, 1993; COD 2001366). The relaxed volume is 2.5% smaller. In the measured cell, the relaxed fractional coordinates put every atom within 0.01 Å of its measured place."], "notes_on_the_results": {"notes": ["Relaxed NaBa₄Sb₃O₁₂: space group Im-3m, 20 atoms in the primitive cell, 13.83 Å³ per atom, 6.78 g/cm³", "Neighbours: Na has 6 O at 2.23 Å [NaO₆ octahedron]. Ba has 12 O (6 at 2.90 and 6 at 2.91 Å) [BaO₁₂ cuboctahedron]. Sb has 6 O (2 at 1.87 and 4 at 2.05 Å) [SbO₆ octahedron]. O1 has 2 Sb at 2.05 Å (180° apart) and 4 Ba at 2.90 Å. O2 has 1 Sb at 1.87 Å, 1 Na at 2.23 Å and 4 Ba at 2.91 Å. The shortest Na–Ba distance is 3.55 Å and Ba–Sb 3.55 Å.", "Formation energy: −2.277 eV per atom, from bcc Na (space group Im-3m), bcc Ba (space group Im-3m), rhombohedral Sb (space group R-3m) and O₂ molecules.", "Magnetism: no moments.", "r²SCAN had relaxed the crystal to 14.30 Å³ per atom.", "Band gap (HSEsol): 3.85 eV. Whether it is direct is left open, since the calculated cell is nearly 4 copies of a smaller one, whose bands it folds together. On this structure r²SCAN's gap is 2.90 eV."]}, "run_times": {"this_calculation": ["r²SCAN single point, 4 runs (20 atoms): from 6 s (3×3×3 k-mesh) to 21 s (32 k-points, spin-polarised) on 4 vCPUs, summing to 58 s.", "r²SCAN relaxation (20 atoms, 32 k-points, 4 steps): 35 s on 4 vCPUs (Intel Xeon).", "HSEsol relaxation (20 atoms, 3×3×3 k-mesh, 5 steps): 94 s on 16 vCPUs (Intel Xeon).", "r²SCAN single point with band energies, 2 runs (20 atoms, 32 k-points): 9 s (bands at 4 k-points) and 15 s (bands at 19 k-points) on 4 vCPUs (Intel Xeon).", "HSEsol single point (20 atoms, 32 k-points): 24 s on 16 vCPUs (AMD EPYC).", "Together these used 39 vCPU-minutes."]}}